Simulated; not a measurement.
{"formula": "CuCd2(AsO4)2", "space_group": "P-1", "property": "effective masses", "method": {"name": "r²SCAN without spin–orbit coupling or phonons, as the bare bands' conductivity masses, averaged over each edge's carriers at 300 K", "program": "The DFT code and BoltzTraP2 26.3.1"}, "notes": ["A carrier's mass is the harmonic mean over directions.", "The distance to the next band is the least at one k-point, among the states within 0.1 eV of the edge.", "The moments are held in their order, which a real crystal may have lost at 300 K. Another order, even of nearly the same energy, can halve or double a heavy mass.", "Values are capped at 50 mₑ. A heavier mass is only rough, and the interpolation's noise can make it far too light.", "The remaining notes are on the crystal's structure and ground state.", "r²SCAN can choose the wrong magnetic order, or give one to a crystal that really has none."], "caution": "Some of these results are doubtful; see the notes after them.", "values": {"electron_mass_mₑ": 30, "electron_masses_by_direction_mₑ": {"along a": 11, "at 4° from the normal to the ac plane": "over 50", "at 6° from c": "over 50"}, "electron_density_of_states_mass_mₑ": 21, "effective_density_of_conduction_states_at_300_K_per_cm3": 2.3e+21, "distance_to_the_next_conduction_band_of_its_spin_eV": 0.25, "hole_mass_mₑ": 9.0, "hole_masses_by_direction_mₑ": {"at 6° from a": 3.3, "at 5° from [01−1]": 40, "at 21° from [011]": "over 50"}, "hole_density_of_states_mass_mₑ": 9.7, "effective_density_of_valence_states_at_300_K_per_cm3": 7.5e+20, "distance_to_the_next_valence_band_of_its_spin_eV": 0.53}, "structure": {"cell": {"a": 4.937, "b": 5.744, "c": 6.994, "alpha": 72.07, "beta": 85.63, "gamma": 70.07}, "sites": [["Cu", "1a", 0, 0, 0], ["Cd", "2i", 0.2832, 0.2694, 0.3125], ["As", "2i", 0.3779, 0.3197, 0.7856], ["O", "2i", 0.197, 0.6309, 0.6659], ["O", "2i", 0.2293, 0.2079, 0.0087], ["O", "2i", 0.2876, 0.6841, 0.1625], ["O", "2i", 0.3816, 0.1262, 0.6454]], "relaxed_in": "r²SCAN", "starting_structure": "a calculated one from the Open Quantum Materials Database"}, "ground_state": {"method": "r²SCAN", "program": "dft", "energy_above_hull_meV_per_atom": 0, "magnetic_order": "antiferromagnetic"}, "notes_on_the_results": {"notes": ["Electrons: 10.9 mₑ along a, 210 at 4° from the normal to the ac plane and 560 at 6° from c, with a harmonic mean of 30.4. Their density-of-states mass, with all bands and valleys, is 20.5 mₑ. At the edge's own wavevector, the next band of its spin lies 2.65 eV higher. Among the states within 0.1 eV of the edge, that vertical distance falls to about 0.25 eV.", "Holes: 3.27 mₑ at 6° from a, 40.0 at 5° from [01−1] and 260 at 21° from [011], with a harmonic mean of 8.96. Their density-of-states mass, with all bands and valleys, is 9.67 mₑ. At the edge's own wavevector, the next band of its spin lies 0.63 eV lower. Among the states within 0.1 eV of the edge, that vertical distance falls to about 0.53 eV.", "HSE06 puts a band edge in another valley, so the masses may differ from these.", "The gap of these bands, 1.89 eV, is well under HSE06's, 3.63, but HSE06 can overstate the gaps of such compounds, so either may be the nearer.", "The magnetic cell is twice as large as the crystal's primitive cell. That folds the bands, so the next band can be the same one, brought from another wavevector.", "The remaining notes are on the crystal's structure and ground state.", "Without a U, the gap in r²SCAN of a compound with moments on an open d shell can be several times too narrow."], "on_the_method": {"known_error": "We have no test on magnets or on bands as narrow as its electrons' and holes', whose masses depend strongly on the functional, and whose real carriers often hop as small polarons."}}, "run_times": {"this_property": ["r²SCAN single point with band energies, 5 runs (26 atoms, 120 k-points, spin-polarised): from 28 s (bands at 1 k-point) to 2.8 min (bands at 320 k-points) on 16 vCPUs (Intel Xeon), summing to 8.2 min.", "BoltzTraP2, band interpolation and Boltzmann transport (26 atoms, 6 bands, 358 irreducible k-points): 4 s on 4 vCPUs (AMD EPYC).", "Together these used 2.2 vCPU-hours."]}}